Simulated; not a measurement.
{"formula": "Ca3Th2UN6", "space_group": "C2/m", "property": "magnetic ground state among collinear orders", "method": {"name": "r²SCAN", "program": "dft", "known_error": "On compounds of Ce, Yb and the actinides in our tests, it told rightly whether a magnet has a net moment or is an antiferromagnet in 29 of 41, and gave moments to 30 of 43 that have no magnetic order. Its competing phases and elements may have used any of our builds. Put on one zero, their energies agreed within 0.13 meV per atom in nine of ten, but about one magnetic run in fifty ended in another state."}, "notes": ["The moments are spins alone, and a site's is that within a sphere whose radius is about 0.4 of its atom's shortest bond.", "The values with spin–orbit coupling rest on a further run, with no atom moved and the spins started along c. All the others leave it out. A small change in an actinide's spin doesn't show that the coupling matters little.", "A partly filled 5f shell has several states in r²SCAN, and a calculation can end in one that is up to 0.1 eV per atom above the lowest, with another gap and another ranking of the magnetic orders. In our tests, r²SCAN's volumes for metals with moments on uranium ran from 4% too small to 7% too large. In our tests against measurement, r²SCAN bound U₂N₃ too strongly, by 0.12 to 0.15 eV per atom, though it had UN's formation energy right.", "The moments on uranium are the spins alone, without the orbital moment, which opposes the spin and is usually as large or larger. The real moments on uranium, and their order, may be quite different, and in many such metals they vanish.", "r²SCAN can give a metal moments that are too large, or that the real one lacks, and can choose the wrong order."], "caution": "Some of these results are doubtful; see the notes after them.", "values": {"magnetic_order": "antiferromagnetic", "kind_of_order_is_decided_in_this_method": true, "net_moment_μB_per_formula_unit": 0.0, "site_moments_μB": {"U": [0.95, -0.95]}, "with_spin_orbit": {"sizes_of_spin_moments_μB": {"U": 0.84}}, "without_it_on_the_same_k_points": {"sizes_of_spin_moments_μB": {"U": 0.95}}, "list_of_orders": [{"order": "the ground state's order (spins opposed in none of the U–U pairs at 6.09 Å, 2/3 at 6.24 Å and all at 7.08 Å)", "energy_meV_per_magnetic_atom": -13.0}, {"order": "spins opposed in none of the U–U pairs at 6.09 Å, 2/3 at 6.24 Å and none at 7.08 Å", "energy_meV_per_magnetic_atom": -7.9}, {"order": "spins opposed in all of the U–U pairs at 6.09 Å, 2/3 at 6.24 Å and all at 7.08 Å", "energy_meV_per_magnetic_atom": -4.2}, {"order": "spins opposed in all of the U–U pairs at 6.09 Å, 2/3 at 6.24 Å and none at 7.08 Å", "energy_meV_per_magnetic_atom": -2.0}, {"order": "parallel spins", "energy_meV_per_magnetic_atom": 0}]}, "structure": {"cell": {"a": 6.236, "b": 10.816, "c": 6.092, "beta": 109.92}, "sites": [["Ca", "2a", 0, 0, 0], ["Ca", "4g", 0, 0.3377, 0], ["Th", "4h", 0, 0.167, 0.5], ["U", "2d", 0, 0.5, 0.5], ["N", "4i", 0.2593, 0, 0.7175], ["N", "8j", 0.2304, 0.3433, 0.7213]], "relaxed_in": "r²SCAN", "starting_structure": "a calculated one from the Alexandria database"}, "ground_state": {"method": "r²SCAN", "program": "dft", "energy_above_hull_meV_per_atom": 37}, "notes_on_the_results": {"notes": ["By their coarse meshes of k-points, the list's energies can be several meV off.", "Spins are parallel out to 6.09 Å, and opposed in 2/3 of the U–U pairs at 6.24 Å and in all at 7.08 Å. The spins form alternating (110) layers, 5.2 Å apart. With its spins parallel, the net moment is 1.06 μB per formula unit, which counts the spin outside the spheres too.", "This is the lowest state found from seven collinear starts. The list's distances and energies, per U, are from rougher runs with fewer k-points, on the structure relaxed from parallel spins. With the two compared states relaxed and with the full k-points, this state lies 12.9 meV per U below parallel spins. The list leaves out further states, from +4.9 up.", "The ground state's Fermi level lies about 0.5 eV above a gap of about 0.6 eV, with 2 electrons between them for every 24 atoms. DFT can miss strong correlation in the 5f bands of uranium, so the real states at the Fermi level may be quite different."]}}